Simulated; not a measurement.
{"series": "A molecule parts over two of the surface's atoms (the etchant: HCl; the proton's relay: none; the atoms to which its halves are drawn: a cation and NH₂)", "what_changes": "the surface and its site", "about": "These values are gathered from the members' own records, and the series may have further members that aren't given here. A pair of members is compared in the methods that have both. The methods disagree on it if two put it in opposite orders, each by more than any stated margin, and it's otherwise too close to tell if one is within that margin. Signs are counted likewise. A percentage is null where the mean size is within the margin. Agreement between methods doesn't show that they're right.", "quantities": [{"quantity": "the reaction energy, in eV", "methods_and_checks": ["Plane-wave PAW DFT on slabs in VASP 6.6.1, with no zero-point terms. A learned potential proposed the structures, r²SCAN+rVV10 converged them, and any other method is a single point on those. This sort of step hasn't been checked against measurements. Where 17 saddles from the same search were set against experiments, mostly for small molecules on silicon and metals, r²SCAN+rVV10's energy from the gas was off by 0.38 eV on average (70% of their mean size), and too low in 16. These checks, and any counts of repeated searches, are from calculations in our DFT code, another code. The quickest 26 of 28 steps that were searched afresh in both codes had the same sort of outcome, though in one a search found only a part of the path. Their r²SCAN+rVV10 barriers and other energies differed by a mean 0.018 eV (under 2%), and by at most 0.05 eV but for two reaction energies (0.13 and 0.28 eV), whose searches probably found different products. The other 2 weren't compared. RPBE has no dispersion term, so can put a state that dispersion binds, as it does a large adsorbed molecule, far too high. The methods' agreement is therefore also counted without it."], "members": [{"member": "AlN(0001), with NH₂ on three in four of the top Al atoms and NH₃ on the rest; Al and NH₂", "note": "Its own record lists a doubt. In its adsorbed complex a proton is shared or has passed to a base. Its path frees another of the surface's groups than the named one. It's to the lowest product found.", "r²SCAN+rVV10": -1.08, "HSE06-D3(BJ)": -1.14, "rev-vdW-DF2": -1.05, "RPBE": -1.01}, {"member": "AlN(10-10), with one NH₂ on each top Al and one H on each top N; Al and NH₂", "note": "Its own record lists a doubt. It's to the lowest product found. The path's own is -0.90 eV in r²SCAN+rVV10.", "r²SCAN+rVV10": -1.03, "HSE06-D3(BJ)": -1.09, "rev-vdW-DF2": -0.98, "RPBE": -0.97}, {"member": "GaN(10-10), with one NH₂ on each top Ga and one H on each top N; Ga and NH₂", "note": "Its own record lists a doubt. It's to the lowest product found. The path's own is -0.99 eV in r²SCAN+rVV10.", "r²SCAN+rVV10": -1.14, "HSE06-D3(BJ)": -1.2, "rev-vdW-DF2": -1.09, "RPBE": -1.06}], "agreement": {"margin": 0.03, "all methods but RPBE": {"on_each_member's_sign": {"agree": 3, "disagree": 0}, "on_each_pair's_order": {"agree": 3, "disagree": 0}}, "all methods": {"on_each_member's_sign": {"agree": 3, "disagree": 0}, "on_each_pair's_order": {"agree": 3, "disagree": 0}}, "HSE06-D3(BJ) against r²SCAN+rVV10": {"on_each_member's_sign": {"agree": 3, "disagree": 0}, "on_each_pair's_order": {"agree": 3, "disagree": 0}, "mean_difference": -0.06, "mean_absolute_difference_as_percent_of_the_mean_size": 5.5, "mean_absolute_difference_in_changes_between_members_as_percent_of_their_mean_size": 0.0}, "rev-vdW-DF2 against r²SCAN+rVV10": {"on_each_member's_sign": {"agree": 3, "disagree": 0}, "on_each_pair's_order": {"agree": 3, "disagree": 0}, "mean_difference": 0.0433, "mean_absolute_difference_as_percent_of_the_mean_size": 4.0, "mean_absolute_difference_in_changes_between_members_as_percent_of_their_mean_size": 18.2}, "RPBE against r²SCAN+rVV10": {"on_each_member's_sign": {"agree": 3, "disagree": 0}, "on_each_pair's_order": {"agree": 3, "disagree": 0}, "mean_difference": 0.07, "mean_absolute_difference_as_percent_of_the_mean_size": 6.5, "mean_absolute_difference_in_changes_between_members_as_percent_of_their_mean_size": 18.2}}}]}